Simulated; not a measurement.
{"material": "amorphous Sc₀.₇Sn₀.₃O₁.₄₁N₀.₁₆ on 4H-SiC", "family": "amorphous insulators on GaN and silicon carbide", "design": {"channel": "4H-SiC", "host": "Sc", "guest": "Sn", "share": 0.3, "nitrogen": 0.1}, "what": "one periodic stack of amorphous Sc₀.₇Sn₀.₃O₁.₄₁N₀.₁₆ and 4H-SiC(0001), with two interfaces", "formula": "Sc28Sn12C120H24N8O66Si120", "method": "Quenched from the melt with the learned potential PET-MAD, and partly relaxed in r²SCAN with the channel's inner planes held. The barriers use this stack's line-up, HSE06 edges for the channel, and dielectric-dependent PBE0 edges for the vibrating glass. The channel is two mirrored halves, whose backs are capped with hydrogen and face each other across a gap.", "check_against_measurements": {"summary": "Barriers for holes were compared with 18 photoemission values from three groups, mostly of simple oxides on GaN. A change of insulator within one group's values was 0.63 eV off, against 1.03 eV for predicting no change, but among the metal oxides alone it was hardly better than predicting no change. Barriers for electrons failed the same check (1.6 eV off, no better than no change), and oxynitrides, the interface's own dipole and the other properties are unchecked.", "properties": {"barrier for holes": {"bar": "missed, with an error in a change of 0.63 eV, where 0.5 was allowed and predicting no change gives 1.03", "least_change_taken_as_resolved": "0.65 eV"}}, "failed": {"barrier for electrons": "an error in a change of 1.63 eV, against a bar of 0.50 and 1.60 for predicting no change"}}, "known_limit": "Against 12 measured cases on GaN and SiC, ten of this method's conduction edges were within about 0.8 eV, as often high as low. MgO's was about 3 eV too low, and that of an oxide of Al and Ti 1.5 eV too high. So a change in the barrier for electrons between insulators was no better than predicting none.", "caveats": ["By our own rule, a cell is partly crystallised if its cations' strongest Bragg peak is over half a perfect crystal's. Glassy ones have 0.15 to 0.4 of it, and some lie between.", "The hybrid's gaps of these glasses can miss those of real films by about 2 eV either way. Silica's is 9.9 eV against a measured 8.9 (Afanas'ev and Stesmans, 2000), and MgO's barriers on GaN are 2.3 eV for holes and 0.1 for electrons, against a measured 1.2 and 2.8 (Supardan and colleagues, 2019)."], "quench_ps": 13.8, "partly_crystallised": false, "strongest_bragg_peak_of_the_cations": 0.31, "barriers_ev": {"electrons": null, "holes": null}, "r2scan_gap_at_one_k_point_ev": 0.064, "largest_force_left_ev_angstrom": 0.165, "structure_from_learned_potential": {"lattice_angstrom": [[9.228, 5.328, 0.0], [-9.228, 5.328, 0.0], [0.0, 0.0, 46.213]], "sites_fractional": [["Si", 0.9958, 0.5002, 0.5943], ["Si", 0.1653, 0.8352, 0.5942], ["Si", 0.0036, 0.0049, 0.5944], ["Si", 0.1671, 0.3349, 0.5938], ["Si", 0.3299, 0.667, 0.5925], ["Si", 0.3326, 0.1677, 0.5946], ["Si", 0.496, 0.5021, 0.5925], ["Si", 0.6645, 0.8341, 0.5937], ["Si", 0.5011, 0.9986, 0.5948], ["Si", 0.6649, 0.335, 0.5931], ["Si", 0.8322, 0.668, 0.5933], ["Si", 0.8322, 0.1672, 0.5934], ["C", 0.1629, 0.6672, 0.5797], ["C", 0.3341, 0.0003, 0.5804], ["C", 0.168, 0.169, 0.579], ["C", 0.3317, 0.5013, 0.5788], ["C", 0.4985, 0.8331, 0.579], ["C", 0.4986, 0.3355, 0.5797], ["C", 0.6654, 0.6676, 0.5795], ["C", 0.8334, 0.001, 0.5799], ["C", 0.6658, 0.168, 0.5797], ["C", 0.8311, 0.5011, 0.5789], ["C", 0.9987, 0.835, 0.5798], ["C", 0.9987, 0.3346, 0.5798], ["Si", 0.1657, 0.6668, 0.5391], ["Si", 0.3334, 0.9998, 0.5395], ["Si", 0.1669, 0.167, 0.539], ["Si", 0.333, 0.4999, 0.5385], ["Si", 0.4998, 0.8336, 0.5388], ["Si", 0.4994, 0.3335, 0.539], ["Si", 0.6665, 0.6669, 0.5388], ["Si", 0.8336, 0.0003, 0.5392], ["Si", 0.6664, 0.1667, 0.5391], ["Si", 0.8331, 0.5001, 0.5387], ["Si", 0.9999, 0.8338, 0.5391], ["Si", 0.9996, 0.3335, 0.5391], ["C", 0.1667, 0.5, 0.525], ["C", 0.3333, 0.8333, 0.525], ["C", 0.1667, 1.0, 0.525], ["C", 0.3333, 0.3333, 0.525], ["C", 0.5, 0.6667, 0.525], ["C", 0.5, 0.1667, 0.525], ["C", 0.6667, 0.5, 0.525], ["C", 0.8333, 0.8333, 0.525], ["C", 0.6667, 1.0, 0.525], ["C", 0.8333, 0.3333, 0.525], ["C", 0.0, 0.6667, 0.525], ["C", 0.0, 0.1667, 0.525], ["Si", 0.1667, 0.5, 0.484], ["Si", 0.3333, 0.8333, 0.484], ["Si", 0.1667, 1.0, 0.484], ["Si", 0.3333, 0.3333, 0.484], ["Si", 0.5, 0.6667, 0.484], ["Si", 0.5, 0.1667, 0.484], ["Si", 0.6667, 0.5, 0.484], ["Si", 0.8333, 0.8333, 0.484], ["Si", 0.6667, 1.0, 0.484], ["Si", 0.8333, 0.3333, 0.484], ["Si", 0.0, 0.6667, 0.484], ["Si", 0.0, 0.1667, 0.484], ["C", 0.1667, 0.6667, 0.4704], ["C", 0.3333, 0.0, 0.4704], ["C", 0.1667, 0.1667, 0.4704], ["C", 0.3333, 0.5, 0.4704], ["C", 0.5, 0.8333, 0.4704], ["C", 0.5, 0.3333, 0.4704], ["C", 0.6667, 0.6667, 0.4704], ["C", 0.8333, 0.0, 0.4704], ["C", 0.6667, 0.1667, 0.4704], ["C", 0.8333, 0.5, 0.4704], ["C", 0.0, 0.8333, 0.4704], ["C", 0.0, 0.3333, 0.4704], ["Si", 0.1667, 0.6667, 0.4295], ["Si", 0.3333, 0.0, 0.4295], ["Si", 0.1667, 0.1667, 0.4295], ["Si", 0.3333, 0.5, 0.4295], ["Si", 0.5, 0.8333, 0.4295], ["Si", 0.5, 0.3333, 0.4295], ["Si", 0.6667, 0.6667, 0.4295], ["Si", 0.8333, 0.0, 0.4295], ["Si", 0.6667, 0.1667, 0.4295], ["Si", 0.8333, 0.5, 0.4295], ["Si", 0.0, 0.8333, 0.4295], ["Si", 0.0, 0.3333, 0.4295], ["C", 1.0, 0.5, 0.416], ["C", 0.1667, 0.8333, 0.416], ["C", 0.0, 0.0, 0.416], ["C", 0.1667, 0.3333, 0.416], ["C", 0.3333, 0.6667, 0.416], ["C", 0.3333, 0.1667, 0.416], ["C", 0.5, 0.5, 0.416], ["C", 0.6667, 0.8333, 0.416], ["C", 0.5, 1.0, 0.416], ["C", 0.6667, 0.3333, 0.416], ["C", 0.8333, 0.6667, 0.416], ["C", 0.8333, 0.1667, 0.416], ["Si", 1.0, 0.5, 0.3751], ["Si", 0.1667, 0.8333, 0.3751], ["Si", 0.0, 0.0, 0.3751], ["Si", 0.1667, 0.3333, 0.3751], ["Si", 0.3333, 0.6667, 0.3751], ["Si", 0.3333, 0.1667, 0.3751], ["Si", 0.5, 0.5, 0.3751], ["Si", 0.6667, 0.8333, 0.3751], ["Si", 0.5, 1.0, 0.3751], ["Si", 0.6667, 0.3333, 0.3751], ["Si", 0.8333, 0.6667, 0.3751], ["Si", 0.8333, 0.1667, 0.3751], ["C", 0.1667, 0.6667, 0.3614], ["C", 0.3333, 0.0, 0.3614], ["C", 0.1667, 0.1667, 0.3614], ["C", 0.3333, 0.5, 0.3614], ["C", 0.5, 0.8333, 0.3614], ["C", 0.5, 0.3333, 0.3614], ["C", 0.6667, 0.6667, 0.3614], ["C", 0.8333, 0.0, 0.3614], ["C", 0.6667, 0.1667, 0.3614], ["C", 0.8333, 0.5, 0.3614], ["C", 0.0, 0.8333, 0.3614], ["C", 0.0, 0.3333, 0.3614], ["H", 0.1667, 0.6667, 0.3383], ["H", 0.3333, 0.0, 0.3383], ["H", 0.1667, 0.1667, 0.3383], ["H", 0.3333, 0.5, 0.3383], ["H", 0.5, 0.8333, 0.3383], ["H", 0.5, 0.3333, 0.3383], ["H", 0.6667, 0.6667, 0.3383], ["H", 0.8333, 0.0, 0.3383], ["H", 0.6667, 0.1667, 0.3383], ["H", 0.8333, 0.5, 0.3383], ["H", 0.0, 0.8333, 0.3383], ["H", 0.0, 0.3333, 0.3383], ["Si", 0.9995, 0.5033, 0.9994], ["Si", 0.1706, 0.8406, 0.9976], ["Si", 0.0029, 0.0019, 0.0004], ["Si", 0.1647, 0.3353, 0.9976], ["Si", 0.3367, 0.6697, 0.9972], ["Si", 0.3337, 0.1711, 0.0007], ["Si", 0.5019, 0.5012, 0.0009], ["Si", 0.6698, 0.8365, 0.9995], ["Si", 0.5044, 0.009, 0.9978], ["Si", 0.6698, 0.3381, 0.0004], ["Si", 0.8374, 0.6726, 0.9994], ["Si", 0.8354, 0.1697, 0.9996], ["C", 0.17, 0.6713, 0.0119], ["C", 0.3367, 0.0044, 0.0131], ["C", 0.1673, 0.1711, 0.0139], ["C", 0.3332, 0.5019, 0.013], ["C", 0.5012, 0.8381, 0.0121], ["C", 0.5019, 0.3351, 0.0146], ["C", 0.6676, 0.6695, 0.0141], ["C", 0.8353, 0.0027, 0.0137], ["C", 0.6694, 0.1702, 0.0137], ["C", 0.8349, 0.5036, 0.0142], ["C", 0.005, 0.8375, 0.0141], ["C", 0.0007, 0.3361, 0.0135], ["Si", 0.1675, 0.6678, 0.0532], ["Si", 0.3338, 0.0002, 0.0538], ["Si", 0.1667, 0.1678, 0.0542], ["Si", 0.3328, 0.5004, 0.0537], ["Si", 0.4996, 0.8339, 0.0534], ["Si", 0.5004, 0.3335, 0.0547], ["Si", 0.6669, 0.6673, 0.0542], ["Si", 0.8336, 0.0003, 0.0542], ["Si", 0.667, 0.167, 0.0541], ["Si", 0.8337, 0.5006, 0.0543], ["Si", 0.0012, 0.8339, 0.0541], ["Si", 0.0004, 0.3338, 0.0539], ["C", 0.1667, 0.5, 0.068], ["C", 0.3333, 0.8333, 0.068], ["C", 0.1667, 1.0, 0.068], ["C", 0.3333, 0.3333, 0.068], ["C", 0.5, 0.6667, 0.068], ["C", 0.5, 0.1667, 0.068], ["C", 0.6667, 0.5, 0.068], ["C", 0.8333, 0.8333, 0.068], ["C", 0.6667, 1.0, 0.068], ["C", 0.8333, 0.3333, 0.068], ["C", 0.0, 0.6667, 0.068], ["C", 0.0, 0.1667, 0.068], ["Si", 0.1667, 0.5, 0.109], ["Si", 0.3333, 0.8333, 0.109], ["Si", 0.1667, 1.0, 0.109], ["Si", 0.3333, 0.3333, 0.109], ["Si", 0.5, 0.6667, 0.109], ["Si", 0.5, 0.1667, 0.109], ["Si", 0.6667, 0.5, 0.109], ["Si", 0.8333, 0.8333, 0.109], ["Si", 0.6667, 1.0, 0.109], ["Si", 0.8333, 0.3333, 0.109], ["Si", 0.0, 0.6667, 0.109], ["Si", 0.0, 0.1667, 0.109], ["C", 0.1667, 0.6667, 0.1226], ["C", 0.3333, 0.0, 0.1226], ["C", 0.1667, 0.1667, 0.1226], ["C", 0.3333, 0.5, 0.1226], ["C", 0.5, 0.8333, 0.1226], ["C", 0.5, 0.3333, 0.1226], ["C", 0.6667, 0.6667, 0.1226], ["C", 0.8333, 0.0, 0.1226], ["C", 0.6667, 0.1667, 0.1226], ["C", 0.8333, 0.5, 0.1226], ["C", 0.0, 0.8333, 0.1226], ["C", 0.0, 0.3333, 0.1226], ["Si", 0.1667, 0.6667, 0.1635], ["Si", 0.3333, 0.0, 0.1635], ["Si", 0.1667, 0.1667, 0.1635], ["Si", 0.3333, 0.5, 0.1635], ["Si", 0.5, 0.8333, 0.1635], ["Si", 0.5, 0.3333, 0.1635], ["Si", 0.6667, 0.6667, 0.1635], ["Si", 0.8333, 0.0, 0.1635], ["Si", 0.6667, 0.1667, 0.1635], ["Si", 0.8333, 0.5, 0.1635], ["Si", 0.0, 0.8333, 0.1635], ["Si", 0.0, 0.3333, 0.1635], ["C", 1.0, 0.5, 0.177], ["C", 0.1667, 0.8333, 0.177], ["C", 0.0, 0.0, 0.177], ["C", 0.1667, 0.3333, 0.177], ["C", 0.3333, 0.6667, 0.177], ["C", 0.3333, 0.1667, 0.177], ["C", 0.5, 0.5, 0.177], ["C", 0.6667, 0.8333, 0.177], ["C", 0.5, 1.0, 0.177], ["C", 0.6667, 0.3333, 0.177], ["C", 0.8333, 0.6667, 0.177], ["C", 0.8333, 0.1667, 0.177], ["Si", 1.0, 0.5, 0.2179], ["Si", 0.1667, 0.8333, 0.2179], ["Si", 0.0, 0.0, 0.2179], ["Si", 0.1667, 0.3333, 0.2179], ["Si", 0.3333, 0.6667, 0.2179], ["Si", 0.3333, 0.1667, 0.2179], ["Si", 0.5, 0.5, 0.2179], ["Si", 0.6667, 0.8333, 0.2179], ["Si", 0.5, 1.0, 0.2179], ["Si", 0.6667, 0.3333, 0.2179], ["Si", 0.8333, 0.6667, 0.2179], ["Si", 0.8333, 0.1667, 0.2179], ["C", 0.1667, 0.6667, 0.2316], ["C", 0.3333, 0.0, 0.2316], ["C", 0.1667, 0.1667, 0.2316], ["C", 0.3333, 0.5, 0.2316], ["C", 0.5, 0.8333, 0.2316], ["C", 0.5, 0.3333, 0.2316], ["C", 0.6667, 0.6667, 0.2316], ["C", 0.8333, 0.0, 0.2316], ["C", 0.6667, 0.1667, 0.2316], ["C", 0.8333, 0.5, 0.2316], ["C", 0.0, 0.8333, 0.2316], ["C", 0.0, 0.3333, 0.2316], ["H", 0.1667, 0.6667, 0.2547], ["H", 0.3333, 0.0, 0.2547], ["H", 0.1667, 0.1667, 0.2547], ["H", 0.3333, 0.5, 0.2547], ["H", 0.5, 0.8333, 0.2547], ["H", 0.5, 0.3333, 0.2547], ["H", 0.6667, 0.6667, 0.2547], ["H", 0.8333, 0.0, 0.2547], ["H", 0.6667, 0.1667, 0.2547], ["H", 0.8333, 0.5, 0.2547], ["H", 0.0, 0.8333, 0.2547], ["H", 0.0, 0.3333, 0.2547], ["O", 0.831, 0.1662, 0.629], ["N", 0.7604, 0.8454, 0.7353], ["O", 0.5628, 0.5438, 0.6852], ["O", 0.1707, 0.3404, 0.6283], ["O", 0.3182, 0.0128, 0.7439], ["N", 0.1557, 0.3278, 0.9605], ["Sn", 0.5888, 0.7138, 0.7122], ["Sc", 0.8673, 0.9886, 0.8234], ["O", 0.1308, 0.1322, 0.6832], ["Sc", 0.0222, 0.1865, 0.6559], ["O", 0.5867, 0.3034, 0.7231], ["N", 0.8431, 0.6803, 0.9639], ["Sc", 0.9675, 0.1223, 0.9357], ["O", 0.9024, 0.3844, 0.7905], ["N", 0.336, 0.6633, 0.9597], ["N", 0.3307, 0.2933, 0.7794], ["O", 0.6572, 0.1393, 0.6808], ["Sc", 0.7057, 0.5215, 0.9382], ["O", 0.5117, 0.5091, 0.8121], ["Sc", 0.0323, 0.588, 0.7739], ["Sn", 0.413, 0.2555, 0.8165], ["O", 0.3248, 0.9937, 0.6878], ["O", 0.4956, 0.5092, 0.6285], ["Sc", 0.3427, 0.3442, 0.9389], ["Sn", 0.9829, 0.2765, 0.7662], ["Sc", 0.6621, 0.9065, 0.7679], ["O", 0.8783, 0.6749, 0.9075], ["Sn", 0.405, 0.5951, 0.6565], ["O", 0.6566, 0.8277, 0.6285], ["O", 0.1286, 0.2306, 0.9034], ["Sc", 0.9572, 0.9794, 0.7061], ["O", 0.0042, 0.0031, 0.9654], ["O", 0.6664, 0.3439, 0.6286], ["O", 0.3018, 0.0345, 0.8005], ["O", 0.0914, 0.8855, 0.8582], ["O", 0.1944, 0.7107, 0.7436], ["O", 0.4646, 0.5412, 0.7386], ["O", 0.0495, 0.9122, 0.7396], ["O", 0.8285, 0.1598, 0.9072], ["Sn", 0.6452, 0.9668, 0.6586], ["Sn", 0.1135, 0.8649, 0.8174], ["Sc", 0.1173, 0.4867, 0.7037], ["O", 0.1242, 0.6564, 0.6874], ["O", 0.6733, 0.3418, 0.9652], ["O", 0.4559, 0.7378, 0.7782], ["Sn", 0.1443, 0.5022, 0.9373], ["O", 0.8241, 0.1033, 0.7893], ["Sc", 0.8743, 0.5284, 0.8804], ["O", 0.1721, 0.462, 0.7752], ["O", 0.5398, 0.1009, 0.9037], ["O", 0.5024, 0.4884, 0.9659], ["O", 0.4428, 0.2683, 0.9164], ["O", 0.977, 0.4995, 0.629], ["Sc", 0.502, 0.0913, 0.7146], ["Sc", 0.5494, 0.2947, 0.8796], ["O", 0.188, 0.7445, 0.8001], ["Sc", 0.6449, 0.0158, 0.8835], ["Sc", 0.8758, 0.7854, 0.7658], ["O", 0.0198, 0.841, 0.6827], ["Sc", 0.7923, 0.4417, 0.7222], ["O", 0.9129, 0.684, 0.8047], ["O", 0.5143, 0.0353, 0.9626], ["O", 0.7052, 0.5149, 0.861], ["O", 0.1531, 0.8345, 0.6293], ["O", 0.0348, 0.1283, 0.8491], ["O", 0.3315, 0.1794, 0.9656], ["Sc", 0.812, 0.3134, 0.6572], ["O", 0.9827, 0.3333, 0.6776], ["Sn", 0.39, 0.3528, 0.7115], ["O", 0.9242, 0.3895, 0.8566], ["Sn", 0.1629, 0.0869, 0.8768], ["O", 0.1882, 0.9877, 0.9118], ["N", 0.5004, 0.7801, 0.6817], ["O", 0.2841, 0.4661, 0.6883], ["Sn", 0.1941, 0.0918, 0.7635], ["N", 0.5831, 0.8243, 0.8977], ["O", 0.319, 0.6608, 0.6272], ["Sc", 0.7854, 0.2666, 0.8233], ["O", 0.8267, 0.6597, 0.6288], ["O", 0.9946, 0.5004, 0.9646], ["O", 0.8122, 0.4901, 0.6784], ["O", 0.7404, 0.8066, 0.7951], ["O", 0.0529, 0.163, 0.7433], ["Sc", 0.1989, 0.019, 0.6578], ["O", 0.774, 0.0975, 0.8476], ["Sc", 0.7039, 0.2118, 0.9362], ["Sn", 0.5189, 0.7269, 0.9357], ["O", 0.0277, 0.9731, 0.7944], ["O", 0.6723, 0.8433, 0.9645], ["O", 0.1816, 0.8644, 0.9627], ["O", 0.5989, 0.2574, 0.8284], ["O", 0.516, 0.9953, 0.6293], ["Sc", 0.9713, 0.2428, 0.8738], ["O", 0.8357, 0.0092, 0.6771], ["O", 0.7767, 0.8145, 0.8501], ["O", 0.8328, 0.168, 0.9642], ["O", 0.9512, 0.3947, 0.7348], ["N", 0.3579, 0.2252, 0.8586], ["Sc", 0.7177, 0.6416, 0.8251], ["O", 0.5783, 0.5876, 0.9169], ["O", 0.7459, 0.3843, 0.909], ["O", 0.021, 0.0216, 0.6289], ["O", 0.5487, 0.9831, 0.7467], ["Sc", 0.9988, 0.8399, 0.9367], ["Sc", 0.0067, 0.6749, 0.6568], ["Sc", 0.1678, 0.8404, 0.7133], ["O", 0.8752, 0.608, 0.7484], ["Sc", 0.3482, 0.8606, 0.7688], ["O", 0.9064, 0.9385, 0.9118], ["Sn", 0.3836, 0.5174, 0.7799], ["Sc", 0.6658, 0.5055, 0.6523], ["O", 0.3335, 0.1646, 0.6291], ["Sc", 0.3637, 0.056, 0.9348], ["Sc", 0.7474, 0.7628, 0.8916]]}, "structure_after_r2scan": {"lattice_angstrom": [[9.228, 5.328, 0.0], [-9.228, 5.328, 0.0], [0.0, 0.0, 46.213]], "sites_fractional": [["Si", 0.9962, 0.4972, 0.5937], ["Si", 0.1651, 0.8319, 0.5934], ["Si", 0.0051, 0.0042, 0.5948], ["Si", 0.1711, 0.3372, 0.5941], ["Si", 0.3308, 0.6687, 0.5915], ["Si", 0.3353, 0.1659, 0.5948], ["Si", 0.4978, 0.5015, 0.5917], ["Si", 0.6676, 0.8334, 0.5932], ["Si", 0.5043, 0.9972, 0.5948], ["Si", 0.6663, 0.3314, 0.5925], ["Si", 0.8321, 0.6651, 0.593], ["Si", 0.8358, 0.1657, 0.5933], ["C", 0.1622, 0.6652, 0.5793], ["C", 0.3352, 0.9982, 0.5808], ["C", 0.1698, 0.1694, 0.5801], ["C", 0.3328, 0.5015, 0.5789], ["C", 0.5005, 0.8323, 0.5789], ["C", 0.4997, 0.3334, 0.5799], ["C", 0.6666, 0.6662, 0.5794], ["C", 0.8358, 0.0, 0.58], ["C", 0.6682, 0.1656, 0.5799], ["C", 0.8319, 0.4988, 0.5789], ["C", 0.9989, 0.8341, 0.5803], ["C", 0.0019, 0.3332, 0.5802], ["Si", 0.1655, 0.6666, 0.5386], ["Si", 0.334, 0.9997, 0.5394], ["Si", 0.1674, 0.1674, 0.5392], ["Si", 0.3331, 0.5, 0.5383], ["Si", 0.5003, 0.8337, 0.5386], ["Si", 0.4998, 0.3332, 0.5388], ["Si", 0.667, 0.6668, 0.5386], ["Si", 0.8343, 0.0003, 0.5391], ["Si", 0.6671, 0.1664, 0.5389], ["Si", 0.8334, 0.5, 0.5386], ["Si", 0.9998, 0.8338, 0.5391], ["Si", 0.0006, 0.3334, 0.5391], ["C", 0.1667, 0.5, 0.525], ["C", 0.3333, 0.8333, 0.525], ["C", 0.1667, 1.0, 0.525], ["C", 0.3333, 0.3333, 0.525], ["C", 0.5, 0.6667, 0.525], ["C", 0.5, 0.1667, 0.525], ["C", 0.6667, 0.5, 0.525], ["C", 0.8333, 0.8333, 0.525], ["C", 0.6667, 1.0, 0.525], ["C", 0.8333, 0.3333, 0.525], ["C", 0.0, 0.6667, 0.525], ["C", 0.0, 0.1667, 0.525], ["Si", 0.1667, 0.5, 0.484], ["Si", 0.3333, 0.8333, 0.484], ["Si", 0.1667, 1.0, 0.484], ["Si", 0.3333, 0.3333, 0.484], ["Si", 0.5, 0.6667, 0.484], ["Si", 0.5, 0.1667, 0.484], ["Si", 0.6667, 0.5, 0.484], ["Si", 0.8333, 0.8333, 0.484], ["Si", 0.6667, 1.0, 0.484], ["Si", 0.8333, 0.3333, 0.484], ["Si", 0.0, 0.6667, 0.484], ["Si", 0.0, 0.1667, 0.484], ["C", 0.1667, 0.6667, 0.4704], ["C", 0.3333, 0.0, 0.4704], ["C", 0.1667, 0.1667, 0.4704], ["C", 0.3333, 0.5, 0.4704], ["C", 0.5, 0.8333, 0.4704], ["C", 0.5, 0.3333, 0.4704], ["C", 0.6667, 0.6667, 0.4704], ["C", 0.8333, 0.0, 0.4704], ["C", 0.6667, 0.1667, 0.4704], ["C", 0.8333, 0.5, 0.4704], ["C", 0.0, 0.8333, 0.4704], ["C", 0.0, 0.3333, 0.4704], ["Si", 0.1667, 0.6667, 0.4295], ["Si", 0.3333, 0.0, 0.4295], ["Si", 0.1667, 0.1667, 0.4295], ["Si", 0.3333, 0.5, 0.4295], ["Si", 0.5, 0.8333, 0.4295], ["Si", 0.5, 0.3333, 0.4295], ["Si", 0.6667, 0.6667, 0.4295], ["Si", 0.8333, 0.0, 0.4295], ["Si", 0.6667, 0.1667, 0.4295], ["Si", 0.8333, 0.5, 0.4295], ["Si", 0.0, 0.8333, 0.4295], ["Si", 0.0, 0.3333, 0.4295], ["C", 1.0, 0.5, 0.416], ["C", 0.1667, 0.8333, 0.416], ["C", 0.0, 0.0, 0.416], ["C", 0.1667, 0.3333, 0.416], ["C", 0.3333, 0.6667, 0.416], ["C", 0.3333, 0.1667, 0.416], ["C", 0.5, 0.5, 0.416], ["C", 0.6667, 0.8333, 0.416], ["C", 0.5, 1.0, 0.416], ["C", 0.6667, 0.3333, 0.416], ["C", 0.8333, 0.6667, 0.416], ["C", 0.8333, 0.1667, 0.416], ["Si", 1.0, 0.5, 0.3751], ["Si", 0.1667, 0.8333, 0.3751], ["Si", 0.0, 0.0, 0.3751], ["Si", 0.1667, 0.3333, 0.3751], ["Si", 0.3333, 0.6667, 0.3751], ["Si", 0.3333, 0.1667, 0.3751], ["Si", 0.5, 0.5, 0.3751], ["Si", 0.6667, 0.8333, 0.3751], ["Si", 0.5, 1.0, 0.3751], ["Si", 0.6667, 0.3333, 0.3751], ["Si", 0.8333, 0.6667, 0.3751], ["Si", 0.8333, 0.1667, 0.3751], ["C", 0.1667, 0.6667, 0.3614], ["C", 0.3333, 0.0, 0.3614], ["C", 0.1667, 0.1667, 0.3614], ["C", 0.3333, 0.5, 0.3614], ["C", 0.5, 0.8333, 0.3614], ["C", 0.5, 0.3333, 0.3614], ["C", 0.6667, 0.6667, 0.3614], ["C", 0.8333, 0.0, 0.3614], ["C", 0.6667, 0.1667, 0.3614], ["C", 0.8333, 0.5, 0.3614], ["C", 0.0, 0.8333, 0.3614], ["C", 0.0, 0.3333, 0.3614], ["H", 0.1667, 0.6667, 0.3383], ["H", 0.3333, 0.0, 0.3383], ["H", 0.1667, 0.1667, 0.3383], ["H", 0.3333, 0.5, 0.3383], ["H", 0.5, 0.8333, 0.3383], ["H", 0.5, 0.3333, 0.3383], ["H", 0.6667, 0.6667, 0.3383], ["H", 0.8333, 0.0, 0.3383], ["H", 0.6667, 0.1667, 0.3383], ["H", 0.8333, 0.5, 0.3383], ["H", 0.0, 0.8333, 0.3383], ["H", 0.0, 0.3333, 0.3383], ["Si", 0.9978, 0.501, 0.9994], ["Si", 0.1681, 0.8368, 0.9979], ["Si", 0.9996, 0.9979, 0.9997], ["Si", 0.1616, 0.3311, 0.9972], ["Si", 0.3335, 0.6652, 0.9974], ["Si", 0.3313, 0.1673, 0.0007], ["Si", 0.4984, 0.4963, 0.0011], ["Si", 0.6678, 0.833, 0.9994], ["Si", 0.5013, 0.0045, 0.998], ["Si", 0.6661, 0.3325, 0.0002], ["Si", 0.8352, 0.6688, 0.0001], ["Si", 0.8324, 0.1658, 0.9993], ["C", 0.167, 0.6677, 0.012], ["C", 0.3335, 0.0001, 0.013], ["C", 0.1637, 0.1658, 0.0134], ["C", 0.3299, 0.4973, 0.0128], ["C", 0.4985, 0.8339, 0.0119], ["C", 0.4994, 0.3311, 0.0143], ["C", 0.6634, 0.6654, 0.0141], ["C", 0.8329, 0.9991, 0.0132], ["C", 0.6667, 0.1659, 0.0134], ["C", 0.832, 0.4981, 0.0141], ["C", 0.0016, 0.8335, 0.0139], ["C", 0.9976, 0.3324, 0.0131], ["Si", 0.1673, 0.6674, 0.0535], ["Si", 0.3336, 0.0, 0.0539], ["Si", 0.1661, 0.1673, 0.0541], ["Si", 0.3323, 0.4995, 0.0538], ["Si", 0.4998, 0.8336, 0.0535], ["Si", 0.5001, 0.3329, 0.0547], ["Si", 0.667, 0.6667, 0.0546], ["Si", 0.8334, 0.0001, 0.0541], ["Si", 0.6668, 0.1665, 0.0541], ["Si", 0.8334, 0.5004, 0.0546], ["Si", 0.001, 0.8338, 0.0543], ["Si", 0.0, 0.3336, 0.0539], ["C", 0.1667, 0.5, 0.068], ["C", 0.3333, 0.8333, 0.068], ["C", 0.1667, 1.0, 0.068], ["C", 0.3333, 0.3333, 0.068], ["C", 0.5, 0.6667, 0.068], ["C", 0.5, 0.1667, 0.068], ["C", 0.6667, 0.5, 0.068], ["C", 0.8333, 0.8333, 0.068], ["C", 0.6667, 1.0, 0.068], ["C", 0.8333, 0.3333, 0.068], ["C", 0.0, 0.6667, 0.068], ["C", 0.0, 0.1667, 0.068], ["Si", 0.1667, 0.5, 0.109], ["Si", 0.3333, 0.8333, 0.109], ["Si", 0.1667, 1.0, 0.109], ["Si", 0.3333, 0.3333, 0.109], ["Si", 0.5, 0.6667, 0.109], ["Si", 0.5, 0.1667, 0.109], ["Si", 0.6667, 0.5, 0.109], ["Si", 0.8333, 0.8333, 0.109], ["Si", 0.6667, 1.0, 0.109], ["Si", 0.8333, 0.3333, 0.109], ["Si", 0.0, 0.6667, 0.109], ["Si", 0.0, 0.1667, 0.109], ["C", 0.1667, 0.6667, 0.1226], ["C", 0.3333, 0.0, 0.1226], ["C", 0.1667, 0.1667, 0.1226], ["C", 0.3333, 0.5, 0.1226], ["C", 0.5, 0.8333, 0.1226], ["C", 0.5, 0.3333, 0.1226], ["C", 0.6667, 0.6667, 0.1226], ["C", 0.8333, 0.0, 0.1226], ["C", 0.6667, 0.1667, 0.1226], ["C", 0.8333, 0.5, 0.1226], ["C", 0.0, 0.8333, 0.1226], ["C", 0.0, 0.3333, 0.1226], ["Si", 0.1667, 0.6667, 0.1635], ["Si", 0.3333, 0.0, 0.1635], ["Si", 0.1667, 0.1667, 0.1635], ["Si", 0.3333, 0.5, 0.1635], ["Si", 0.5, 0.8333, 0.1635], ["Si", 0.5, 0.3333, 0.1635], ["Si", 0.6667, 0.6667, 0.1635], ["Si", 0.8333, 0.0, 0.1635], ["Si", 0.6667, 0.1667, 0.1635], ["Si", 0.8333, 0.5, 0.1635], ["Si", 0.0, 0.8333, 0.1635], ["Si", 0.0, 0.3333, 0.1635], ["C", 1.0, 0.5, 0.177], ["C", 0.1667, 0.8333, 0.177], ["C", 0.0, 0.0, 0.177], ["C", 0.1667, 0.3333, 0.177], ["C", 0.3333, 0.6667, 0.177], ["C", 0.3333, 0.1667, 0.177], ["C", 0.5, 0.5, 0.177], ["C", 0.6667, 0.8333, 0.177], ["C", 0.5, 1.0, 0.177], ["C", 0.6667, 0.3333, 0.177], ["C", 0.8333, 0.6667, 0.177], ["C", 0.8333, 0.1667, 0.177], ["Si", 1.0, 0.5, 0.2179], ["Si", 0.1667, 0.8333, 0.2179], ["Si", 0.0, 0.0, 0.2179], ["Si", 0.1667, 0.3333, 0.2179], ["Si", 0.3333, 0.6667, 0.2179], ["Si", 0.3333, 0.1667, 0.2179], ["Si", 0.5, 0.5, 0.2179], ["Si", 0.6667, 0.8333, 0.2179], ["Si", 0.5, 1.0, 0.2179], ["Si", 0.6667, 0.3333, 0.2179], ["Si", 0.8333, 0.6667, 0.2179], ["Si", 0.8333, 0.1667, 0.2179], ["C", 0.1667, 0.6667, 0.2316], ["C", 0.3333, 0.0, 0.2316], ["C", 0.1667, 0.1667, 0.2316], ["C", 0.3333, 0.5, 0.2316], ["C", 0.5, 0.8333, 0.2316], ["C", 0.5, 0.3333, 0.2316], ["C", 0.6667, 0.6667, 0.2316], ["C", 0.8333, 0.0, 0.2316], ["C", 0.6667, 0.1667, 0.2316], ["C", 0.8333, 0.5, 0.2316], ["C", 0.0, 0.8333, 0.2316], ["C", 0.0, 0.3333, 0.2316], ["H", 0.1667, 0.6667, 0.2547], ["H", 0.3333, 0.0, 0.2547], ["H", 0.1667, 0.1667, 0.2547], ["H", 0.3333, 0.5, 0.2547], ["H", 0.5, 0.8333, 0.2547], ["H", 0.5, 0.3333, 0.2547], ["H", 0.6667, 0.6667, 0.2547], ["H", 0.8333, 0.0, 0.2547], ["H", 0.6667, 0.1667, 0.2547], ["H", 0.8333, 0.5, 0.2547], ["H", 0.0, 0.8333, 0.2547], ["H", 0.0, 0.3333, 0.2547], ["O", 0.8441, 0.1663, 0.6293], ["N", 0.7211, 0.7945, 0.7328], ["O", 0.5384, 0.4893, 0.6848], ["O", 0.1837, 0.3525, 0.6303], ["O", 0.2794, 0.9612, 0.7418], ["N", 0.1487, 0.318, 0.9598], ["Sn", 0.5482, 0.6586, 0.7099], ["Sc", 0.8305, 0.9452, 0.8221], ["O", 0.1838, 0.1535, 0.6861], ["Sc", 0.0194, 0.179, 0.6574], ["O", 0.5059, 0.2517, 0.7158], ["N", 0.8321, 0.6656, 0.9641], ["Sc", 0.9564, 0.1088, 0.9348], ["O", 0.9116, 0.346, 0.7918], ["N", 0.3298, 0.6548, 0.9598], ["N", 0.2824, 0.2354, 0.7779], ["O", 0.6444, 0.113, 0.6825], ["Sc", 0.694, 0.5024, 0.9373], ["O", 0.4711, 0.4564, 0.8084], ["Sc", 0.9728, 0.5377, 0.7725], ["Sn", 0.381, 0.2084, 0.8142], ["O", 0.3037, 0.9475, 0.6855], ["O", 0.4918, 0.5043, 0.6281], ["Sc", 0.337, 0.3362, 0.9393], ["Sn", 0.9432, 0.2255, 0.7609], ["Sc", 0.6217, 0.8568, 0.7656], ["O", 0.8587, 0.6492, 0.9072], ["Sn", 0.3554, 0.5507, 0.6526], ["O", 0.669, 0.829, 0.628], ["O", 0.104, 0.2056, 0.9004], ["Sc", 0.9167, 0.9313, 0.708], ["O", 0.9961, 0.9906, 0.9644], ["O", 0.6658, 0.332, 0.6282], ["O", 0.2596, 0.9806, 0.7988], ["O", 0.0613, 0.8414, 0.8575], ["O", 0.1377, 0.6522, 0.7416], ["O", 0.441, 0.4756, 0.7361], ["O", 0.0069, 0.8507, 0.7399], ["O", 0.8078, 0.1346, 0.9061], ["Sn", 0.6335, 0.9403, 0.6588], ["Sn", 0.0729, 0.8132, 0.8168], ["Sc", 0.0952, 0.4679, 0.7095], ["O", 0.1043, 0.6269, 0.6863], ["O", 0.6667, 0.3312, 0.9648], ["O", 0.4086, 0.6743, 0.7726], ["Sn", 0.1389, 0.4965, 0.9373], ["O", 0.7853, 0.0571, 0.7855], ["Sc", 0.8487, 0.4975, 0.8791], ["O", 0.146, 0.4021, 0.7555], ["O", 0.5186, 0.0786, 0.9037], ["O", 0.4971, 0.4837, 0.9658], ["O", 0.4151, 0.2448, 0.9149], ["O", 0.9761, 0.4891, 0.6289], ["Sc", 0.4666, 0.0402, 0.7123], ["Sc", 0.5214, 0.2626, 0.8799], ["O", 0.1419, 0.6906, 0.7977], ["Sc", 0.6209, 0.9919, 0.8831], ["Sc", 0.8282, 0.7322, 0.7653], ["O", 0.0081, 0.8307, 0.6815], ["Sc", 0.732, 0.3927, 0.7194], ["O", 0.8703, 0.6313, 0.8032], ["O", 0.5069, 0.026, 0.9625], ["O", 0.6738, 0.4715, 0.8595], ["O", 0.1484, 0.8243, 0.6289], ["O", 0.0021, 0.084, 0.8475], ["O", 0.3265, 0.1724, 0.9654], ["Sc", 0.8043, 0.2939, 0.6573], ["O", 0.9762, 0.3163, 0.6791], ["Sn", 0.3615, 0.318, 0.7043], ["O", 0.8892, 0.3518, 0.8558], ["Sn", 0.1336, 0.0491, 0.8755], ["O", 0.1744, 0.9621, 0.9106], ["N", 0.485, 0.7388, 0.6779], ["O", 0.2697, 0.4473, 0.6905], ["Sn", 0.1515, 0.0312, 0.7636], ["N", 0.5751, 0.8084, 0.899], ["O", 0.3148, 0.6665, 0.6264], ["Sc", 0.761, 0.2289, 0.8213], ["O", 0.8226, 0.6485, 0.6288], ["O", 0.9893, 0.4963, 0.9644], ["O", 0.7935, 0.4653, 0.6786], ["O", 0.6948, 0.7577, 0.7938], ["O", 0.0018, 0.0946, 0.7409], ["Sc", 0.1987, 0.0021, 0.6558], ["O", 0.7447, 0.0602, 0.8457], ["Sc", 0.6886, 0.1901, 0.9364], ["Sn", 0.5116, 0.7085, 0.9367], ["O", 0.9843, 0.9192, 0.7941], ["O", 0.6703, 0.8292, 0.9642], ["O", 0.1729, 0.8555, 0.9626], ["O", 0.5759, 0.2233, 0.8194], ["O", 0.5226, 0.9929, 0.6295], ["Sc", 0.9472, 0.2089, 0.8721], ["O", 0.8365, 0.0001, 0.6773], ["O", 0.7462, 0.7711, 0.8486], ["O", 0.8274, 0.1597, 0.9636], ["O", 0.8867, 0.3445, 0.734], ["N", 0.3318, 0.1755, 0.8565], ["Sc", 0.6739, 0.5922, 0.8243], ["O", 0.563, 0.5643, 0.9162], ["O", 0.7246, 0.3596, 0.9087], ["O", 0.0276, 0.0244, 0.63], ["O", 0.5037, 0.9267, 0.7446], ["Sc", 0.9905, 0.825, 0.9357], ["Sc", 0.9983, 0.6569, 0.6545], ["Sc", 0.1363, 0.8027, 0.7113], ["O", 0.8072, 0.5449, 0.7481], ["Sc", 0.3015, 0.7992, 0.7664], ["O", 0.9021, 0.9215, 0.9096], ["Sn", 0.342, 0.4558, 0.7749], ["Sc", 0.6557, 0.4882, 0.6501], ["O", 0.3361, 0.1592, 0.6297], ["Sc", 0.3479, 0.039, 0.9351], ["Sc", 0.7332, 0.7438, 0.8911]]}, "definitions": "The barrier for holes is the channel's valence edge less the insulator's, and that for electrons is the insulator's conduction edge less the channel's. By our own rule, the glass's valence edge passes over one filled level for every 20 anions, which in oxides usually puts it 0.2 to 0.7 eV under the highest, and with nitrogen can put it further. Its conduction edge passes over up to as many empty levels that are spread over fewer than ten atoms.", "notes_on_the_results": {"why_null": "Most of this design's stacks have no gap, so charge can cross their interfaces and pin the line-up. The mean barriers are left null, as are those of each stack with no gap."}, "run_times": ["r²SCAN and HSE06 on the channel's crystal (8 atoms): 8 s on 16 vCPUs (Intel Xeon).", "melt, quench and vibrations of the glass with PET-MAD, 6 runs (103 atoms): 1,236 to 3,499 s each on 4 vCPUs (AMD EPYC, Intel Xeon).", "r²SCAN relaxation of the glass in the DFT code, 6 runs (103 atoms): 141 to 902 s each on 16 vCPUs (AMD EPYC, Intel Xeon).", "levels of the glass in the DFT code, once with HSE06 and twice with dielectric-dependent PBE0, 6 runs (103 atoms): 292 to 436 s each on 16 vCPUs (AMD EPYC, Intel Xeon).", "melt and quench of the insulator on the channel with PET-MAD, 10 runs (282 atoms): 627 to 1,756 s each on 16 vCPUs (AMD EPYC, Intel Xeon).", "r²SCAN relaxation of the stack in the DFT code, 10 runs (378 atoms): 226 to 593 s each on 16 vCPUs (AMD EPYC, Intel Xeon)."]}